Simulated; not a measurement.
{"material": "amorphous Mg₀.₉Nb₀.₁O₁.₁₅ on Si₃Ge", "family": "amorphous insulators on silicon, germanium and other cubic channels", "design": {"channel": "Si3Ge", "host": "Mg", "guest": "Nb", "share": 0.1, "nitrogen": 0}, "what": "one periodic stack of amorphous Mg₀.₉Nb₀.₁O₁.₁₅ and Si₃Ge(001), with two interfaces", "formula": "Mg59Nb6Ge24O90Si64", "method": "A stack is periodic, with two abrupt interfaces on Si₃Ge(001), and has no native oxide, interlayer, hydrogen or fixed charge. The insulator has just enough extra anions to take the electrons of the faces' cut bonds. The channel is an unstrained, ordered cell of eight atoms, and not a random alloy. The insulator was melted and quenched between the faces by the learned potential PET-MAD, with every mass set to 25 u, under restraints that keep the channel whole, its back bonds free of anions, the anions apart and the film unpolarised. Then r²SCAN relaxed it for up to about eight steps at one k-point, with the channel's inner planes held, and lined up the two sides by the potentials at their atoms. The insulator's edges are medians over 6 cells of the glass alone, which PET-MAD quenched and r²SCAN relaxed. They are from PBE0 with 1/ε∞ of exact exchange, in one snapshot of PET-MAD's zero-point and 300 K vibrations. The channel's edges are HSE06's at r²SCAN's lattice, with the valence edge raised as spin–orbit coupling raises r²SCAN's. The code is our DFT code, but for the channel's lattice and spin–orbit shift and the glass's ε∞, which are VASP's.", "check_against_measurements": {"summary": "This method failed its check, against internal photoemission from one group on 12 channels and photoemission from seven groups on silicon. Between channels, a change in the insulator's conduction edge over the channel's valence edge was 0.68 eV off (root mean square), where 0.5 was allowed and predicting no change gives 0.70. A change of insulator was 0.69 eV off for electrons, against 0.64, and 0.87 for holes, against 0.92. Without silica, both were about twice as far off as predicting no change. Against internal photoemission, the conduction edges of insulators other than silica lay 0.5 eV too low on silicon, on average, and 0.5 eV too high on germanium. Barriers for holes were 0.7 eV too high on average, and Al₂O₃'s and HfO₂'s on silicon 0.9 to 2.3 eV too high. Nine of the alloy channels weren't compared, SiGe among them. The channel's gap, which the barrier for electrons subtracts, is unchecked, as are the density, the permittivity and the bonds.", "properties": {}}, "caveats": ["The potential feels no long-range field, and it sets where the ions near the interface end up, and so the interface's dipole. Melting eight pairs again in r²SCAN moved their mean barriers by up to 0.7 eV, and the standard errors leave that out.", "A stack has a gap if r²SCAN gives it over 0.3 eV at its one k-point. The others are averaged in, and the mean is unsound if they are the majority.", "By our own rule, a cell is partly crystallised if its cations' strongest Bragg peak is over half a perfect crystal's. Glassy ones have 0.15 to 0.4 of it, and some lie between.", "The hybrid's gaps of these glasses can miss those of real films by about 2 eV either way. Silica's is 9.9 eV against a measured 8.9 (Afanas'ev and Stesmans, 2000)."], "against_photoemission": "This very pair wasn't compared. In the check's MgO on Si, the insulator's conduction edge over the channel's valence edge is 0.80 eV below one group's measured value, and the barrier for holes is 0.31 eV above what follows from that group's gap of the insulator. This design may miss by another amount.", "this_stack": {"electron_barrier_ev": 1.109, "hole_barrier_ev": 3.731, "r2scan_gap_at_one_k_point_ev": 1.003}, "mean_of_all_stacks": {"electron_barrier_ev": 1.575, "hole_barrier_ev": 3.265, "percent_with_a_gap": 100.0}, "partly_crystallised": false, "strongest_bragg_peak_of_the_cations": 0.223, "mean_atom_of_the_channel_faces": {"bonds_to_insulator_anions": 2.062, "bonds_to_insulator_cations": 0.125, "bonds_along_the_face": 0.0, "share_with_under_four_bonds": 0.0}, "largest_force_left_ev_angstrom": 0.134, "quench_ps": 15.0, "structure_from_learned_potential": {"lattice_angstrom": [[10.99, 0.0, 0.0], [0.0, 10.99, 0.0], [0.0, 0.0, 31.616]], "sites_fractional": [["Si", 0.0313, 0.0351, 0.4361], ["Si", 0.2387, 0.2392, 0.437], ["Si", 0.9836, 0.476, 0.4406], ["Si", 0.2892, 0.7758, 0.4398], ["Si", 0.4812, 0.9936, 0.4334], ["Si", 0.7903, 0.2596, 0.4389], ["Si", 0.5255, 0.5372, 0.4381], ["Si", 0.7281, 0.7449, 0.4358], ["Ge", 0.1245, 0.3767, 0.3935], ["Si", 0.3753, 0.1334, 0.3918], ["Ge", 0.1284, 0.8716, 0.3977], ["Si", 0.3855, 0.6349, 0.3921], ["Ge", 0.6281, 0.3717, 0.3998], ["Si", 0.8895, 0.1312, 0.39], ["Ge", 0.6205, 0.879, 0.3902], ["Si", 0.8785, 0.6284, 0.3978], ["Si", 0.0056, 0.2557, 0.3463], ["Ge", 0.25, 0.001, 0.3491], ["Si", 0.0007, 0.7496, 0.3512], ["Ge", 0.2539, 0.5051, 0.3498], ["Si", 0.5039, 0.2543, 0.3499], ["Ge", 0.7549, 0.0042, 0.3484], ["Si", 0.5017, 0.7529, 0.3459], ["Ge", 0.7527, 0.5007, 0.3512], ["Si", 0.1236, 0.1264, 0.3042], ["Si", 0.3764, 0.3736, 0.3042], ["Si", 0.1236, 0.6264, 0.3042], ["Si", 0.3764, 0.8736, 0.3042], ["Si", 0.6236, 0.1264, 0.3042], ["Si", 0.8764, 0.3736, 0.3042], ["Si", 0.6236, 0.6264, 0.3042], ["Si", 0.8764, 0.8736, 0.3042], ["Si", 0.9986, 0.0014, 0.2617], ["Si", 0.2514, 0.2486, 0.2617], ["Si", 0.9986, 0.5014, 0.2617], ["Si", 0.2514, 0.7486, 0.2617], ["Si", 0.4986, 0.0014, 0.2617], ["Si", 0.7514, 0.2486, 0.2617], ["Si", 0.4986, 0.5014, 0.2617], ["Si", 0.7514, 0.7486, 0.2617], ["Ge", 0.1236, 0.3736, 0.2182], ["Si", 0.3764, 0.1264, 0.2182], ["Ge", 0.1236, 0.8736, 0.2182], ["Si", 0.3764, 0.6264, 0.2182], ["Ge", 0.6236, 0.3736, 0.2182], ["Si", 0.8764, 0.1264, 0.2182], ["Ge", 0.6236, 0.8736, 0.2182], ["Si", 0.8764, 0.6264, 0.2182], ["Si", 0.9986, 0.2486, 0.1738], ["Ge", 0.2514, 0.0014, 0.1738], ["Si", 0.9986, 0.7486, 0.1738], ["Ge", 0.2514, 0.5014, 0.1738], ["Si", 0.4986, 0.2486, 0.1738], ["Ge", 0.7514, 0.0014, 0.1738], ["Si", 0.4986, 0.7486, 0.1738], ["Ge", 0.7514, 0.5014, 0.1738], ["Si", 0.1236, 0.1264, 0.1304], ["Si", 0.3764, 0.3736, 0.1304], ["Si", 0.1236, 0.6264, 0.1304], ["Si", 0.3764, 0.8736, 0.1304], ["Si", 0.6236, 0.1264, 0.1304], ["Si", 0.8764, 0.3736, 0.1304], ["Si", 0.6236, 0.6264, 0.1304], ["Si", 0.8764, 0.8736, 0.1304], ["Si", 0.9965, 0.008, 0.0875], ["Si", 0.257, 0.2413, 0.0866], ["Si", 0.0039, 0.5004, 0.0859], ["Si", 0.2452, 0.7507, 0.0881], ["Si", 0.4962, 0.0069, 0.088], ["Si", 0.7567, 0.2452, 0.0862], ["Si", 0.504, 0.4992, 0.0886], ["Si", 0.7561, 0.7419, 0.0871], ["Ge", 0.1311, 0.3655, 0.0436], ["Si", 0.3886, 0.1332, 0.0388], ["Ge", 0.118, 0.8805, 0.0453], ["Si", 0.3768, 0.6269, 0.0482], ["Ge", 0.6182, 0.3603, 0.045], ["Si", 0.89, 0.1339, 0.0383], ["Ge", 0.6222, 0.8731, 0.0499], ["Si", 0.8872, 0.6264, 0.0396], ["Si", 0.0094, 0.2703, 0.9906], ["Ge", 0.2719, 0.9751, 0.9997], ["Si", 0.9747, 0.79, 0.9983], ["Ge", 0.2805, 0.4804, 0.0024], ["Si", 0.4956, 0.2671, 0.9847], ["Ge", 0.7514, 0.9916, 0.0035], ["Si", 0.4826, 0.7641, 0.0066], ["Ge", 0.7746, 0.4667, 0.0013], ["Mg", 0.869, 0.9514, 0.605], ["Mg", 0.4021, 0.6306, 0.5242], ["Mg", 0.4248, 0.6883, 0.7667], ["O", 0.1435, 0.8361, 0.7629], ["Mg", 0.4377, 0.0377, 0.6575], ["Mg", 0.4355, 0.8031, 0.6909], ["O", 0.6067, 0.2352, 0.7844], ["O", 0.6548, 0.342, 0.631], ["O", 0.7841, 0.175, 0.4831], ["O", 0.3503, 0.4655, 0.6358], ["O", 0.6461, 0.6062, 0.649], ["Mg", 0.771, 0.2974, 0.9263], ["Mg", 0.0271, 0.2354, 0.6812], ["O", 0.8863, 0.4002, 0.8809], ["Mg", 0.234, 0.4377, 0.8068], ["Mg", 0.1282, 0.6655, 0.759], ["O", 0.2577, 0.5268, 0.5382], ["O", 0.1246, 0.1848, 0.6259], ["O", 0.3798, 0.3541, 0.7295], ["O", 0.6338, 0.2445, 0.9655], ["Mg", 0.166, 0.125, 0.566], ["O", 0.7729, 0.9672, 0.8602], ["O", 0.0609, 0.7789, 0.9577], ["Mg", 0.538, 0.275, 0.6735], ["Nb", 0.2524, 0.3088, 0.6255], ["Mg", 0.535, 0.5286, 0.9472], ["O", 0.1167, 0.4403, 0.6073], ["O", 0.0074, 0.0245, 0.5647], ["O", 0.8429, 0.8539, 0.9836], ["O", 0.7948, 0.9948, 0.5431], ["O", 0.7132, 0.4942, 0.9478], ["O", 0.4542, 0.5096, 0.4811], ["Mg", 0.2284, 0.1913, 0.8205], ["Mg", 0.5996, 0.562, 0.7081], ["O", 0.4551, 0.6967, 0.5842], ["Mg", 0.9379, 0.0065, 0.6948], ["Mg", 0.534, 0.5586, 0.841], ["Mg", 0.7665, 0.3476, 0.8373], ["O", 0.9731, 0.6019, 0.7944], ["Mg", 0.2575, 0.1596, 0.9258], ["O", 0.4262, 0.8633, 0.7482], ["Nb", 0.8027, 0.5852, 0.7856], ["O", 0.6358, 0.2439, 0.8765], ["Mg", 0.4, 0.3804, 0.5222], ["O", 0.2487, 0.9065, 0.8495], ["Mg", 0.1285, 0.6432, 0.5139], ["Mg", 0.2384, 0.2322, 0.7294], ["Mg", 0.0994, 0.9159, 0.8145], ["O", 0.0379, 0.2518, 0.5366], ["Mg", 0.8923, 0.6616, 0.5887], ["O", 0.009, 0.9128, 0.8728], ["O", 0.6661, 0.988, 0.9555], ["O", 0.9436, 0.6437, 0.8908], ["Mg", 0.5016, 0.0278, 0.755], ["Mg", 0.7015, 0.0006, 0.4896], ["O", 0.1458, 0.6049, 0.7008], ["O", 0.8364, 0.1884, 0.8202], ["Nb", 0.5064, 0.3692, 0.7681], ["O", 0.4289, 0.4101, 0.9813], ["Mg", 0.806, 0.7327, 0.6753], ["Mg", 0.7901, 0.2282, 0.6336], ["Mg", 0.8749, 0.7957, 0.8679], ["Mg", 0.7831, 0.4831, 0.6417], ["O", 0.9536, 0.0008, 0.7948], ["Mg", 0.0878, 0.6334, 0.9283], ["O", 0.266, 0.7246, 0.4874], ["Mg", 0.2962, 0.7398, 0.84], ["Mg", 0.0047, 0.5217, 0.8513], ["O", 0.1705, 0.3513, 0.6846], ["O", 0.4081, 0.3756, 0.8182], ["O", 0.0249, 0.9029, 0.6455], ["O", 0.1384, 0.1323, 0.45], ["Mg", 0.6903, 0.3813, 0.5682], ["O", 0.9662, 0.0067, 0.4815], ["O", 0.9337, 0.6245, 0.6515], ["O", 0.1323, 0.089, 0.7081], ["Mg", 0.1706, 0.0159, 0.6497], ["O", 0.2737, 0.6119, 0.7944], ["Mg", 0.2411, 0.5651, 0.5974], ["O", 0.8054, 0.8881, 0.7109], ["Mg", 0.2555, 0.9494, 0.7369], ["O", 0.208, 0.5212, 0.955], ["Nb", 0.6248, 0.8507, 0.8428], ["Mg", 0.9058, 0.8636, 0.5129], ["Mg", 0.1645, 0.8683, 0.9066], ["Mg", 0.1023, 0.8643, 0.5823], ["O", 0.7121, 0.5331, 0.8404], ["O", 0.8104, 0.4152, 0.7791], ["O", 0.8859, 0.161, 0.9077], ["O", 0.8146, 0.0639, 0.648], ["O", 0.774, 0.7638, 0.8105], ["O", 0.5587, 0.6981, 0.9685], ["Mg", 0.0455, 0.4844, 0.6656], ["O", 0.6225, 0.3796, 0.7169], ["Mg", 0.2803, 0.5213, 0.8982], ["Mg", 0.7926, 0.556, 0.8964], ["O", 0.3324, 0.1757, 0.8691], ["Mg", 0.3756, 0.0204, 0.8421], ["Mg", 0.6119, 0.7579, 0.612], ["O", 0.3359, 0.0878, 0.7794], ["Mg", 0.0335, 0.2956, 0.8914], ["O", 0.3831, 0.8888, 0.4476], ["O", 0.8903, 0.357, 0.9768], ["O", 0.5425, 0.8877, 0.6482], ["Mg", 0.7574, 0.2762, 0.743], ["Mg", 0.9875, 0.1784, 0.7784], ["O", 0.8299, 0.4943, 0.5802], ["Mg", 0.0873, 0.7351, 0.6612], ["O", 0.5493, 0.5384, 0.7766], ["O", 0.6314, 0.6388, 0.4515], ["O", 0.7853, 0.7948, 0.6118], ["O", 0.4329, 0.6312, 0.7069], ["O", 0.6983, 0.7567, 0.8894], ["O", 0.2809, 0.303, 0.4807], ["O", 0.4576, 0.49, 0.8927], ["O", 0.5357, 0.9814, 0.8688], ["O", 0.768, 0.8301, 0.4759], ["O", 0.4255, 0.2015, 0.9438], ["Mg", 0.6847, 0.8127, 0.9469], ["Mg", 0.682, 0.9816, 0.6772], ["O", 0.8794, 0.373, 0.4532], ["O", 0.1929, 0.7277, 0.6106], ["Mg", 0.5098, 0.5235, 0.6114], ["Nb", 0.9036, 0.1357, 0.5317], ["O", 0.0526, 0.5063, 0.485], ["O", 0.2458, 0.9753, 0.5889], ["O", 0.6391, 0.9662, 0.7928], ["O", 0.1527, 0.4308, 0.8643], ["Nb", 0.9203, 0.0681, 0.86], ["O", 0.7592, 0.6294, 0.7309], ["O", 0.546, 0.0486, 0.474], ["O", 0.308, 0.9185, 0.6723], ["O", 0.0974, 0.2468, 0.9496], ["O", 0.5599, 0.1006, 0.6994], ["O", 0.2181, 0.6884, 0.8909], ["O", 0.4916, 0.7379, 0.8309], ["O", 0.8989, 0.1826, 0.7238], ["O", 0.9139, 0.3525, 0.6514], ["Mg", 0.1577, 0.3815, 0.5182], ["Mg", 0.3002, 0.5085, 0.6958], ["Mg", 0.5823, 0.1106, 0.9215], ["O", 0.5293, 0.4382, 0.5585], ["Mg", 0.3401, 0.8301, 0.6066], ["Mg", 0.669, 0.117, 0.8301], ["O", 0.3837, 0.8587, 0.9876], ["O", 0.2782, 0.2793, 0.567], ["O", 0.8195, 0.241, 0.5703], ["O", 0.1484, 0.2936, 0.7794], ["Mg", 0.9616, 0.3681, 0.5867], ["O", 0.0733, 0.156, 0.8506], ["Mg", 0.8091, 0.9098, 0.7725], ["O", 0.378, 0.2079, 0.6504], ["O", 0.2231, 0.9987, 0.9468], ["O", 0.0033, 0.7484, 0.5454], ["Mg", 0.4587, 0.3049, 0.8765]]}, "structure_after_r2scan": {"lattice_angstrom": [[10.99, 0.0, 0.0], [0.0, 10.99, 0.0], [0.0, 0.0, 31.616]], "sites_fractional": [["Si", 0.0255, 0.0313, 0.4341], ["Si", 0.2331, 0.2342, 0.435], ["Si", 0.9778, 0.4714, 0.4382], ["Si", 0.2814, 0.7724, 0.4377], ["Si", 0.4766, 0.9866, 0.4329], ["Si", 0.7857, 0.2548, 0.4369], ["Si", 0.5213, 0.5338, 0.4368], ["Si", 0.7259, 0.7378, 0.4335], ["Ge", 0.1216, 0.3743, 0.3925], ["Si", 0.3742, 0.1299, 0.3919], ["Ge", 0.1228, 0.8687, 0.3966], ["Si", 0.3819, 0.6322, 0.3916], ["Ge", 0.6221, 0.3667, 0.4001], ["Si", 0.8855, 0.1283, 0.3887], ["Ge", 0.6179, 0.8749, 0.3896], ["Si", 0.8769, 0.6254, 0.3965], ["Si", 0.0031, 0.2532, 0.3455], ["Ge", 0.2484, 0.9993, 0.3488], ["Si", 0.9983, 0.7471, 0.3499], ["Ge", 0.2523, 0.5033, 0.3489], ["Si", 0.5011, 0.2512, 0.3493], ["Ge", 0.752, 0.0013, 0.3476], ["Si", 0.4986, 0.75, 0.3453], ["Ge", 0.7495, 0.4968, 0.351], ["Si", 0.1236, 0.1264, 0.3042], ["Si", 0.3764, 0.3736, 0.3042], ["Si", 0.1236, 0.6264, 0.3042], ["Si", 0.3764, 0.8736, 0.3042], ["Si", 0.6236, 0.1264, 0.3042], ["Si", 0.8764, 0.3736, 0.3042], ["Si", 0.6236, 0.6264, 0.3042], ["Si", 0.8764, 0.8736, 0.3042], ["Si", 0.9986, 0.0014, 0.2617], ["Si", 0.2514, 0.2486, 0.2617], ["Si", 0.9986, 0.5014, 0.2617], ["Si", 0.2514, 0.7486, 0.2617], ["Si", 0.4986, 0.0014, 0.2617], ["Si", 0.7514, 0.2486, 0.2617], ["Si", 0.4986, 0.5014, 0.2617], ["Si", 0.7514, 0.7486, 0.2617], ["Ge", 0.1236, 0.3736, 0.2182], ["Si", 0.3764, 0.1264, 0.2182], ["Ge", 0.1236, 0.8736, 0.2182], ["Si", 0.3764, 0.6264, 0.2182], ["Ge", 0.6236, 0.3736, 0.2182], ["Si", 0.8764, 0.1264, 0.2182], ["Ge", 0.6236, 0.8736, 0.2182], ["Si", 0.8764, 0.6264, 0.2182], ["Si", 0.9986, 0.2486, 0.1738], ["Ge", 0.2514, 0.0014, 0.1738], ["Si", 0.9986, 0.7486, 0.1738], ["Ge", 0.2514, 0.5014, 0.1738], ["Si", 0.4986, 0.2486, 0.1738], ["Ge", 0.7514, 0.0014, 0.1738], ["Si", 0.4986, 0.7486, 0.1738], ["Ge", 0.7514, 0.5014, 0.1738], ["Si", 0.1236, 0.1264, 0.1304], ["Si", 0.3764, 0.3736, 0.1304], ["Si", 0.1236, 0.6264, 0.1304], ["Si", 0.3764, 0.8736, 0.1304], ["Si", 0.6236, 0.1264, 0.1304], ["Si", 0.8764, 0.3736, 0.1304], ["Si", 0.6236, 0.6264, 0.1304], ["Si", 0.8764, 0.8736, 0.1304], ["Si", 0.9959, 0.0071, 0.0871], ["Si", 0.2543, 0.2423, 0.0861], ["Si", 0.0017, 0.5006, 0.0858], ["Si", 0.2433, 0.7508, 0.0881], ["Si", 0.4943, 0.0071, 0.0875], ["Si", 0.7538, 0.2472, 0.086], ["Si", 0.5019, 0.5, 0.0884], ["Si", 0.7537, 0.7432, 0.087], ["Ge", 0.1242, 0.3644, 0.0431], ["Si", 0.381, 0.1298, 0.0376], ["Ge", 0.1123, 0.8754, 0.0445], ["Si", 0.3705, 0.6243, 0.0477], ["Ge", 0.6107, 0.3581, 0.0443], ["Si", 0.8833, 0.1309, 0.0378], ["Ge", 0.6161, 0.8697, 0.049], ["Si", 0.8811, 0.6241, 0.0389], ["Si", 0.9974, 0.2685, 0.9912], ["Ge", 0.2644, 0.9701, 0.9988], ["Si", 0.9662, 0.7861, 0.9978], ["Ge", 0.2681, 0.4819, 0.0015], ["Si", 0.4812, 0.2629, 0.985], ["Ge", 0.7433, 0.9889, 0.0025], ["Si", 0.4743, 0.7616, 0.006], ["Ge", 0.7637, 0.4657, 0.0011], ["Mg", 0.8483, 0.9351, 0.6026], ["Mg", 0.3825, 0.6262, 0.5203], ["Mg", 0.4061, 0.6718, 0.7663], ["O", 0.1336, 0.8139, 0.772], ["Mg", 0.3978, 0.0241, 0.6542], ["Mg", 0.3989, 0.7935, 0.6917], ["O", 0.5661, 0.2076, 0.7799], ["O", 0.6397, 0.3235, 0.63], ["O", 0.7798, 0.1705, 0.4815], ["O", 0.3317, 0.4545, 0.6355], ["O", 0.6225, 0.5865, 0.6466], ["Mg", 0.7559, 0.2956, 0.9284], ["Mg", 0.0024, 0.2287, 0.6821], ["O", 0.8659, 0.3901, 0.8797], ["Mg", 0.2162, 0.4218, 0.806], ["Mg", 0.1025, 0.6474, 0.7594], ["O", 0.2446, 0.5183, 0.5367], ["O", 0.1028, 0.1744, 0.6266], ["O", 0.3407, 0.3526, 0.7351], ["O", 0.6183, 0.2384, 0.9644], ["Mg", 0.1552, 0.1127, 0.568], ["O", 0.7463, 0.956, 0.8584], ["O", 0.0479, 0.7738, 0.956], ["Mg", 0.5216, 0.2518, 0.6702], ["Nb", 0.2295, 0.301, 0.6258], ["Mg", 0.5194, 0.5247, 0.9477], ["O", 0.0995, 0.4345, 0.6065], ["O", 0.0002, 0.0113, 0.5632], ["O", 0.8359, 0.8525, 0.9826], ["O", 0.7877, 0.9823, 0.5407], ["O", 0.6983, 0.4851, 0.9473], ["O", 0.4488, 0.507, 0.48], ["Mg", 0.1967, 0.1775, 0.8206], ["Mg", 0.5734, 0.547, 0.7062], ["O", 0.4387, 0.6772, 0.579], ["Mg", 0.9008, 0.9981, 0.6931], ["Mg", 0.5059, 0.5421, 0.8403], ["Mg", 0.7431, 0.3338, 0.8384], ["O", 0.9412, 0.5828, 0.7927], ["Mg", 0.2406, 0.1568, 0.9273], ["O", 0.4069, 0.8483, 0.7498], ["Nb", 0.7702, 0.5692, 0.7846], ["O", 0.6117, 0.2341, 0.8743], ["Mg", 0.3902, 0.3738, 0.5191], ["O", 0.2221, 0.9053, 0.8502], ["Mg", 0.1156, 0.6354, 0.5129], ["Mg", 0.2105, 0.2191, 0.7305], ["Mg", 0.07, 0.9108, 0.8168], ["O", 0.0258, 0.2422, 0.5354], ["Mg", 0.8717, 0.6492, 0.5873], ["O", 0.9799, 0.9059, 0.8727], ["O", 0.6582, 0.9844, 0.9541], ["O", 0.9209, 0.6351, 0.889], ["Mg", 0.4792, 0.0181, 0.7536], ["Mg", 0.6985, 0.9909, 0.4866], ["O", 0.1229, 0.5965, 0.7002], ["O", 0.8054, 0.1737, 0.8173], ["Nb", 0.4796, 0.3562, 0.7676], ["O", 0.4149, 0.4064, 0.9819], ["Mg", 0.7836, 0.7171, 0.6744], ["Mg", 0.776, 0.2127, 0.6339], ["Mg", 0.8496, 0.7852, 0.8662], ["Mg", 0.7626, 0.4682, 0.6399], ["O", 0.9247, 0.9832, 0.7917], ["Mg", 0.0662, 0.6262, 0.9268], ["O", 0.2508, 0.7199, 0.485], ["Mg", 0.2561, 0.7373, 0.833], ["Mg", 0.9839, 0.5112, 0.8503], ["O", 0.1471, 0.3429, 0.6843], ["O", 0.3965, 0.3745, 0.8207], ["O", 0.0024, 0.8909, 0.6443], ["O", 0.1339, 0.1267, 0.4476], ["Mg", 0.6786, 0.3594, 0.5667], ["O", 0.9616, 0.0006, 0.4798], ["O", 0.9139, 0.6148, 0.6497], ["O", 0.0883, 0.0859, 0.7105], ["Mg", 0.1414, 0.0079, 0.6545], ["O", 0.2517, 0.5931, 0.792], ["Mg", 0.2288, 0.5571, 0.5963], ["O", 0.7731, 0.8729, 0.7084], ["Mg", 0.2391, 0.931, 0.7437], ["O", 0.1935, 0.5199, 0.9538], ["Nb", 0.5973, 0.8377, 0.8421], ["Mg", 0.9033, 0.8564, 0.5115], ["Mg", 0.1427, 0.8629, 0.9066], ["Mg", 0.0919, 0.8568, 0.5849], ["O", 0.6858, 0.521, 0.8406], ["O", 0.7697, 0.3986, 0.7784], ["O", 0.8602, 0.1548, 0.9067], ["O", 0.7846, 0.0448, 0.6444], ["O", 0.7444, 0.7488, 0.8088], ["O", 0.5492, 0.6939, 0.9678], ["Mg", 0.0247, 0.4757, 0.6646], ["O", 0.5867, 0.3615, 0.7153], ["Mg", 0.2602, 0.5179, 0.8962], ["Mg", 0.7705, 0.5475, 0.8951], ["O", 0.3041, 0.1725, 0.8686], ["Mg", 0.3512, 0.0157, 0.8441], ["Mg", 0.5877, 0.7357, 0.6103], ["O", 0.3067, 0.0778, 0.7785], ["Mg", 0.0127, 0.2846, 0.8904], ["O", 0.3762, 0.8836, 0.4471], ["O", 0.88, 0.3565, 0.9764], ["O", 0.4957, 0.8656, 0.6421], ["Mg", 0.7227, 0.2561, 0.7443], ["Mg", 0.9601, 0.1563, 0.7738], ["O", 0.8119, 0.4807, 0.5787], ["Mg", 0.0682, 0.7242, 0.6601], ["O", 0.5316, 0.5263, 0.7744], ["O", 0.6294, 0.6325, 0.4497], ["O", 0.7589, 0.7811, 0.6108], ["O", 0.409, 0.6209, 0.7057], ["O", 0.676, 0.7498, 0.8888], ["O", 0.272, 0.2974, 0.4794], ["O", 0.4371, 0.4842, 0.8944], ["O", 0.5124, 0.973, 0.8674], ["O", 0.7674, 0.8216, 0.4738], ["O", 0.4101, 0.2032, 0.9417], ["Mg", 0.674, 0.8087, 0.9468], ["Mg", 0.6497, 0.9596, 0.6716], ["O", 0.873, 0.3696, 0.4504], ["O", 0.1858, 0.7206, 0.612], ["Mg", 0.4924, 0.4993, 0.6086], ["Nb", 0.8956, 0.1247, 0.5307], ["O", 0.0431, 0.4992, 0.4835], ["O", 0.2396, 0.9684, 0.5945], ["O", 0.6134, 0.9505, 0.7918], ["O", 0.1322, 0.4188, 0.8634], ["Nb", 0.8887, 0.0599, 0.8596], ["O", 0.7346, 0.6131, 0.7287], ["O", 0.5406, 0.0392, 0.4742], ["O", 0.2749, 0.9205, 0.6815], ["O", 0.0793, 0.2404, 0.9488], ["O", 0.5321, 0.0776, 0.6946], ["O", 0.1886, 0.6799, 0.8858], ["O", 0.4664, 0.725, 0.83], ["O", 0.8609, 0.1715, 0.7203], ["O", 0.8962, 0.3427, 0.6499], ["Mg", 0.1459, 0.3713, 0.5174], ["Mg", 0.2769, 0.4985, 0.6962], ["Mg", 0.5676, 0.1063, 0.9219], ["O", 0.5172, 0.4098, 0.5574], ["Mg", 0.3372, 0.8163, 0.6027], ["Mg", 0.6374, 0.1039, 0.8288], ["O", 0.3785, 0.857, 0.9853], ["O", 0.258, 0.2696, 0.5678], ["O", 0.8103, 0.2244, 0.5706], ["O", 0.12, 0.2815, 0.7794], ["Mg", 0.9459, 0.3573, 0.586], ["O", 0.0424, 0.142, 0.8481], ["Mg", 0.779, 0.8936, 0.7706], ["O", 0.3542, 0.2005, 0.6513], ["O", 0.211, 0.9928, 0.9461], ["O", 0.9925, 0.7393, 0.5466], ["Mg", 0.4362, 0.2974, 0.8795]]}, "definitions": "The barrier for holes is the channel's valence edge less the insulator's, and that for electrons is the insulator's conduction edge less the channel's. By our own rule, the glass's valence edge passes over one filled level for every 20 anions, which in oxides usually puts it 0.2 to 0.7 eV under the highest, and with nitrogen can put it further. Its conduction edge passes over up to as many empty levels that are spread over fewer than ten atoms.", "run_times": ["r²SCAN and HSE06 on the channel's crystal in our DFT code (8 atoms): 120 s on 16 vCPUs (Intel Xeon).", "melt, quench and vibrations of the glass with PET-MAD, 6 runs (125 atoms): 2,268 to 2,381 s each on 4 vCPUs (AMD EPYC).", "r²SCAN relaxation of the glass in our DFT code, 6 runs (125 atoms): 158 to 848 s each on 16 vCPUs (Intel Xeon).", "levels of the glass in our DFT code, once with HSE06 and twice with dielectric-dependent PBE0, 6 runs (125 atoms): 310 to 612 s each on 16 vCPUs (AMD EPYC, Intel Xeon).", "melt and quench of the insulator on the channel with PET-MAD, 10 runs (243 atoms): 955 to 2,153 s each on 16 vCPUs (AMD EPYC, Intel Xeon).", "r²SCAN relaxation of the stack in our DFT code, 10 runs (243 atoms): 120 to 474 s each on 16 vCPUs (AMD EPYC, Intel Xeon)."]}